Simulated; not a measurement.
{"formula": "SrBi2O3(TeO3)", "space_group": "R3", "property": "orbital make-up of the electronic states", "method": {"name": "r²SCAN, with Löwdin's projections of the states", "program": "our DFT code", "known_error": "In our tests on 61 crystals, our DFT code and VASP agreed within 0.05 eV on a centre and 1 point on a share nine times in ten, but another choice of orbitals often changes a share by 10 to 60% of itself, and typically moves a centre by 0.1 eV, or by 0.3 for an early metal's d and 0.7 for a metal's p."}, "notes": ["Our DFT code projects the states on free atoms' orbitals, made orthogonal by Löwdin's method, and our own script averages over energy, so counts and shares are approximate.", "A shell's centre is the mean energy of the middle 80% of its filled states, over all its element's atoms, and its marks are the means around their 10% and 90% points. Its count includes its share of the bonds, so a formally empty shell has one too.", "What a shell has below the lowest energy that is counted, as in the 2s bands of N, O and F, is left out, so its count can be short.", "Energies are from the valence-band top, and states are counted down to −12 eV, or −17 for Bi 6s and Te 5s. A shell may have gaps between its marks, so its centre is a mean and needn't be a level. Weight in a distant band can pull a mark far out, and the centre too.", "The shares of the highest filled and the lowest empty state are means over any states that are degenerate with them. Those within 0.3 eV can differ, since a flatter band nearby can outweigh that state.", "The rest of the states lies in shells that aren't named, such as most elements' outer s, or in no orbital, as between the atoms. Most metals' empty p shells aren't projected on, so their neighbours' counts and shares take in part of that weight.", "The empty d shell of Sr is projected on for the shares, and not for the counts.", "The d shell of Sr is wide enough to take in part of the neighbours' states, so its weight in the filled states can be too high.", "These states are calculated without spin–orbit coupling, which would split Bi 6p and Te 5p.", "The remaining notes are on the crystal's structure and ground state.", "With spin–orbit coupling a gap in r²SCAN is usually too narrow, so it needn't be nearer the real one than the gap without."], "structure": {"cell": {"a": 6.226, "c": 15.644}, "sites": [["Sr", "3a", 0, 0, 0], ["Bi", "3a", 0, 0, 0.2135], ["Bi", "3a", 0, 0, 0.745], ["Te", "3a", 0, 0, 0.5321], ["O", "9b", 0.0258, 0.7615, 0.6013], ["O", "9b", 0.0917, 0.3713, 0.7925]], "relaxed_in": "r²SCAN", "starting_structure": "a calculated one from the Alexandria database"}, "values": {"filled_shells": {"Bi 6s": {"electrons_per_atom": 1.7, "centre_eV": -8.4, "lower_mark_eV": -10.5, "upper_mark_eV": -0.9}, "Bi 6p": {"electrons_per_atom": 1.4, "centre_eV": -3.63, "lower_mark_eV": -5.3, "upper_mark_eV": -1.4}, "Te 5s": {"electrons_per_atom": 1.4, "centre_eV": -8.65, "lower_mark_eV": -10.2, "upper_mark_eV": -1.3}, "Te 5p": {"electrons_per_atom": 1.9, "centre_eV": -4.63, "lower_mark_eV": -5.5, "upper_mark_eV": -1.8}, "O 2p": {"electrons_per_atom": 5.1, "centre_eV": -2.64, "lower_mark_eV": -5.7, "upper_mark_eV": -0.9}}, "shares_within_0.3_eV_of_the_valence_band_top_percent": {"O 2p": 72, "Bi 6s": 14, "Bi 6p": 7, "Te 5s": 3, "Te 5p": 1, "Sr 4d": 1, "the rest": 3}, "shares_within_0.3_eV_of_the_conduction_band_bottom_percent": {"Bi 6p": 48, "Te 5p": 15, "O 2p": 12, "Sr 4d": 6, "Bi 6s": 1, "Te 5s": 1, "the rest": 17}, "shares_of_the_highest_filled_state_percent": {"O 2p": 76, "Bi 6s": 10, "Te 5s": 5, "Bi 6p": 4, "Te 5p": 2, "Sr 4d": 1, "the rest": 2}, "shares_of_the_lowest_empty_state_percent": {"Bi 6p": 46, "Te 5p": 17, "O 2p": 11, "Sr 4d": 7, "Bi 6s": 1, "the rest": 17}}, "ground_state": {"method": "r²SCAN", "program": "our DFT code", "energy_above_hull_meV_per_atom": 106, "magnetic_order": "none"}, "notes_on_the_results": {"notes": ["The remaining notes are on the crystal's structure and ground state.", "Without spin–orbit coupling, a wide gap in r²SCAN of an oxide of Bi is typically within about 10% of the measured edge of absorption."]}, "run_times": {"this_property": ["Our DFT code, r²SCAN single point with density of states, 2 runs (10 atoms, 5×5×5 k-mesh, 11×11×11 k-mesh for the density of states): 34 to 49 s each on 16 vCPUs (Intel Xeon).", "Of these, the runs added for the analysis of the shells (methods run: r²SCAN) used 9.1 vCPU-minutes.", "Of these, the runs added for the analysis of the band edges (methods run: r²SCAN) used 13 vCPU-minutes.", "A calculation may also rest on runs that weren't added for it."]}}